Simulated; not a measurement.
{"formula": "Ti8Rh7Al15", "space_group": "Imm2", "property": "orbital make-up of the electronic states", "method": {"name": "r²SCAN, with Löwdin's projections of the states", "program": "our DFT code", "known_error": "In our tests on 61 crystals, our DFT code and VASP agreed within 0.05 eV on a centre and 1 point on a share nine times in ten, but another choice of orbitals often changes a share by 10 to 60% of itself, and typically moves a centre by 0.1 eV, or by 0.3 for an early metal's d and 0.7 for a metal's p."}, "notes": ["Our DFT code projects the states on free atoms' orbitals, made orthogonal by Löwdin's method, and our own script averages over energy, so counts and shares are approximate.", "A shell's centre is the mean energy of the middle 80% of its filled states, over all its element's atoms, and its marks are the means around their 10% and 90% points. Its count includes its share of the bonds, so a formally empty shell has one too.", "Energies are from the Fermi level, and states are counted down to −12 eV, or −17 for Ti 3d and Al 3p. A shell may have gaps between its marks, so its centre is a mean and needn't be a level. Weight in a distant band can pull a mark far out, and the centre too.", "Densities of states are of both spins, and are converged to about 5%, except beside narrow peaks and in dips. Those at the Fermi level are averaged over about 0.1 eV, so beside a steep edge they take in its tail.", "The rest of the states lies in shells that aren't named, such as most elements' outer s, or in no orbital, as between the atoms. Most metals' empty p shells aren't projected on, so their neighbours' counts and shares take in part of that weight."], "values": {"filled_shells": {"Ti 3d": {"electrons_per_atom": 2.9, "centre_eV": -1.67, "lower_mark_eV": -4.5, "upper_mark_eV": -0.2}, "Rh 4d": {"electrons_per_atom": 8.4, "centre_eV": -3.29, "lower_mark_eV": -5.0, "upper_mark_eV": -1.6}, "Al 3p": {"electrons_per_atom": 2.2, "centre_eV": -3.4, "lower_mark_eV": -7.0, "upper_mark_eV": -0.8}}, "states_at_the_fermi_level_per_eV_per_atom": 0.54, "mean_states_per_eV_per_atom_in_ranges_from_the_fermi_level": {"−1.5 to 0 eV": 0.65, "−0.3 to 0 eV": 0.63, "0 to 0.3 eV": 0.25, "0 to 1.5 eV": 0.6}, "shares_at_the_fermi_level_percent": {"Ti 3d": 56, "Al 3p": 21, "Rh 4d": 14, "the rest": 8}, "states_at_the_fermi_level_per_eV_per_atom_of_its_element": {"Ti 3d": 1.13, "Rh 4d": 0.33, "Al 3p": 0.22}}, "structure": {"cell": {"a": 8.579, "b": 8.611, "c": 12.15}, "sites": [["Ti", "2a", 0, 0, 0], ["Ti", "2a", 0, 0, 0.4258], ["Ti", "4c", 0.2435, 0, 0.5972], ["Ti", "8e", 0.214, 0.2126, 0.2219], ["Rh", "2a", 0, 0, 0.7166], ["Rh", "2b", 0, 0.5, 0.2151], ["Rh", "2b", 0, 0.5, 0.7173], ["Rh", "8e", 0.2501, 0.2483, 0.4679], ["Al", "2a", 0, 0, 0.2135], ["Al", "4c", 0.2438, 0, 0.8395], ["Al", "4c", 0.3067, 0, 0.0636], ["Al", "4c", 0.311, 0, 0.3721], ["Al", "4d", 0, 0.2423, 0.8395], ["Al", "4d", 0, 0.2439, 0.596], ["Al", "4d", 0, 0.3028, 0.0649], ["Al", "4d", 0, 0.3116, 0.3727]], "relaxed_in": "r²SCAN", "starting_structure": "a calculated one from the Materials Project"}, "ground_state": {"method": "r²SCAN", "program": "our DFT code", "energy_above_hull_meV_per_atom": 0, "magnetic_order": "none"}, "notes_on_the_results": {"notes": ["Within 1.5 eV of the Fermi level the density of states, per eV and atom and averaged over about 0.1 eV, is highest (1.01) at +1.00 eV. Within 1.5 eV of the Fermi level it is lowest (0.15) at +0.20 eV."]}, "run_times": {"this_property": ["Our DFT code, r²SCAN single point with density of states (30 atoms, 5×5×5 k-mesh, 10×10×10 k-mesh for the density of states): 3.5 min on 16 vCPUs (Intel Xeon)."]}}